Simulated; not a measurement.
{"property": "capture of carriers at a defect's level", "host": "monoclinic HfO₂", "formula": "HfO2", "space_group": "P2_1/c", "defect": "La on a site of Hf next to La on a site of Hf", "symbol": "La_Hf–La_Hf", "level": "(-1/-2)", "series": ["Capture at the levels of La_Hf–La_Hf in monoclinic HfO₂", "Capture at the (-1/-2) level of La_Hf in monoclinic HfO₂, alone and with a neighbouring defect"], "method": "Every value is calculated by DFT, and not measured, in our plane-wave PAW DFT code. Each is under its method's name: the screened hybrid HSE06; DD-r²SCAN, which is r²SCAN with a share of 1/ε∞ = 0.22 of unscreened exact exchange; the middle-range hybrid HISS; or plain r²SCAN, whose gap is too narrow. The cell has 144 sites, on r²SCAN's lattice, with one mean-value k-point and smooth cutoffs centred on 510 eV (HSE06 and HISS) and 540 eV (DD-r²SCAN and r²SCAN). Each charge's start came from a search of many sites, shapes and spins in r²SCAN and HSE06, on an earlier build. HSE06 relaxed those starts. To find two states that a downhill path joins, one charge's structure is then given the other charge and relaxed. Each method relaxed both states at those spins, and followed each along the line through the minima, with closed shells kept unpolarised. Lower electronic states were searched for at both minima's structures, and not at the other points. The points take a looser SCF tolerance than the default, which moved a test's energy by under 0.2 meV. Where the carrier leaves its orbital on the defect, the difference of the two curves is extended as a straight line. Levels have Kumagai and Oba's correction (Phys. Rev. B 89, 195205), and count from that method's own band edges. The ions beyond the cell are added, as a second vibration that a point charge displaces, to the relaxation energies, Huang–Rhys factors, light, barriers and cross-sections. Cross-sections follow Alkauskas, Yan and Van de Walle (Phys. Rev. B 90, 075202), on each method's anharmonic curves. All take HSE06's electron–phonon coupling with the bands within 26 meV of the edge, uncorrected for the cell's charge, and a point charge's Sommerfeld factor at HSE06's harmonic mean mass. That analysis is by our own code. There is no spin–orbit coupling, dispersion term, vibrational entropy or narrowing of the gap by vibrations.", "lab_check": {"result": "This kind missed most of the marks that were set before it was compared with measurements. Only its levels passed. The figures are HSE06's, mostly for Si, Ge and GaN, and no gate oxide or silicon nitride was checked.", "levels": "Passed in HSE06 and DD-r²SCAN, and missed in the other two. 55 of 57 were found, and missed by 0.13 eV on average (10% of the gap), and by up to 0.67. DD-r²SCAN's missed by 0.13, HISS's by 0.18 and r²SCAN's by 0.28. Differences within a host missed by 0.14 eV, which is 90% of their mean size, though those over 0.2 eV had the right sign in 93% of pairs. The only three in oxides (Ga₂O₃ and ZnO) were all about 0.4 eV too shallow (34 to 71% of their depth). HSE06's gaps of GaN and AlN are 8% too narrow, and the other hybrids' 5 to 16% too wide. Oxides' gaps may be further off.", "relaxation_energies": "Missed. 20 were too large by 0.17 eV on average (53% of the measured mean), as an offset and not a factor, and the other hybrids' were larger still. In GaN about 0.07 eV of that comes from how the measured ones are defined. Changes within a host were good to 28%, and those over 0.1 eV had the right sign in 96% of pairs. Ten phonon energies were 37% too low, largely as they leave out the ions beyond the cell.", "light": "Missed. All 16 energies were too low, by 0.45 eV on average (17%; DD-r²SCAN's missed by 12% and HISS's by 11%) and by up to 1.3 in ZnO, though changes over 0.2 eV within a host all had the right sign. Ten widths in GaN were within 11% on average, but their order was unreliable.", "cross_sections": "Missed badly. 30 of 44 got a value. The 16 that release under three times their relaxation energy were off by a median factor of 10, and by up to 10⁵. The other 14 were off by a median factor of about 6,000, and by up to 10¹⁰ or more, nearly all too low, as were all 7 at attractive centres.", "barriers": "Missed. The cross-sections' own had a value for only 11, which missed by 0.02 eV on average, or as much as their size. Of the 16 classical barriers on the curves, 8 were under 0.1 eV, and the rest were 0.12 to 2.3 eV. So a high barrier or a small cross-section here doesn't show that the real capture is slow."}, "known_error": "A random sample, of 69 levels of 25 defects, was repeated in HSE06 in a cell about twice as large, at one k-point. In gaps over 2 eV the levels moved by 0.3% of the gap on average, the relaxation energies by 1.5% of their mean and the barriers by 5% of theirs. In narrower gaps those were 1.3%, 7% and 27%, the last mostly in a few cases. Cross-sections typically moved under twofold, but at worst by over 10⁵ (in Ge). By the later, fuller set of those repeats, about one in nine distances between the minima, and one in seven Huang–Rhys factors, moved by 10% or more. Searching 26 crossings in all coordinates changed their barriers by about 20% of their mean, and lowered 5 by over 0.1 eV. In a small cell, VASP's HSE06 repeated 172 sums of the two relaxation energies to 0.3% of their mean in the wider gaps, and to 0.5% in the narrower. In one more it ended in another electronic state, and was 55% higher. A barrier that rests on an extended curve is rough. Searching 61 defects again, with three times the random moves, found a lower state at 7 of their 183 stable charges (4%).", "definitions": "Q is the mass-weighted distance along the straight line from the higher charge's minimum (x = 0) to the lower's (x = 1). A charge's relaxation energy is its energy at the other's structure above its own minimum. Its phonon energy is from the cell's curvature along Q about that minimum, and its Huang–Rhys factor counts the phonons in its relaxation. A barrier on the curves is the least classical energy at which the two states meet, with the carrier at its band's edge. Tunnelling or a crossing off the line can make a real activation energy far lower, and a repulsive centre's field adds to it. Marcus's is (released − λ)²/4λ, for the mean relaxation energy λ, where the two are within twofold. A capture is inverted if it releases more than the final charge's relaxation energy. Light's energies are vertical ones, between the level and that band's edge. They're given where they lie in the gap and both charges keep the carrier on the defect, and don't show that it glows. A width is at half height, for a Gaussian. It takes one vibration along the line for all those in the cell, and so is narrower than they would give wherever soft and stiff ones both take part. A cross-section is for direct capture by many phonons alone, into one final structure, and is the coefficient over √(3kT/m), with the density-of-states mass. It leaves out capture through excited or hydrogen-like states, other vibrations, Auger capture and light, so a real one can be far larger. The carrier is taken to be in its band, though many oxides trap holes by themselves. A host's atom between the sites, with an empty site beside it, has sometimes just swung aside by about 1 Å, with its bonds whole. A small v is a vacancy.", "notes_with_values_in_HSE06_unless_they_name_another_method": ["In this host HSE06 traps a hole with no defect, about 0.11 eV from its band's edge. So a defect binds one only by as much as its level is deeper than that.", "Some of these results are doubtful; see the notes after them."], "band_gap_eV": {"HSE06": 5.72, "DD-r²SCAN": 6.58, "HISS": 6.58, "r²SCAN": 4.59}, "level_above_valence_band_eV": {"HSE06": 0.98, "DD-r²SCAN": 1.49, "HISS": 1.53, "r²SCAN": 0.35}, "distance_between_the_minima_u½Å": {"HSE06": 3.45, "DD-r²SCAN": 3.61, "HISS": 3.71, "r²SCAN": 2.76}, "longest_move_of_an_atom_Å": {"HSE06": 0.16, "DD-r²SCAN": 0.17, "HISS": 0.17, "r²SCAN": 0.13}, "part_of_each_relaxation_energy_from_ions_beyond_the_cell_eV": 0.28, "states": [{"charge": -1, "net_spin_μB": 1, "structure_in_HSE06": "One La lies on a 7-fold site of Hf, with 7 O at 2.20 to 2.54 Å. One La lies on a 7-fold site of Hf, with 7 O at 2.24 to 2.44 Å. Those two atoms are 3.53 Å apart.", "relaxation_is_a_rough_one_from_an_extended_curve_in": "HSE06, DD-r²SCAN and r²SCAN", "relaxation_energy_eV": {"HSE06": 1.03, "DD-r²SCAN": 1.24, "HISS": 1.36, "r²SCAN": 0.59}, "phonon_energy_meV": {"HSE06": 25, "DD-r²SCAN": 26, "HISS": 26, "r²SCAN": 20}, "Huang_Rhys_factor": {"HSE06": 33.0, "DD-r²SCAN": 40.0, "HISS": 44.0, "r²SCAN": 19.0}}, {"charge": -2, "net_spin_μB": 0, "structure_in_HSE06": "One La lies on a 7-fold site of Hf, with 7 O at 2.21 to 2.44 Å. One La lies on a 7-fold site of Hf, with 7 O at 2.25 to 2.44 Å. Those two atoms are 3.50 Å apart.", "relaxation_energy_eV": {"HSE06": 1.33, "DD-r²SCAN": 1.42, "HISS": 1.49, "r²SCAN": 0.98}, "phonon_energy_meV": {"HSE06": 28, "DD-r²SCAN": 28, "HISS": 28, "r²SCAN": 28}, "Huang_Rhys_factor": {"HSE06": 41.0, "DD-r²SCAN": 44.0, "HISS": 47.0, "r²SCAN": 28.0}}], "electron_capture": {"reaction": "La_Hf–La_Hf(-1) + e⁻ → La_Hf–La_Hf(-2)", "centre": "repulsive", "energy_released_eV": {"HSE06": 4.74, "DD-r²SCAN": 5.09, "HISS": 5.04, "r²SCAN": 4.23}, "barrier_on_the_curves_eV": {"DD-r²SCAN": "over 2.5"}, "Marcus's_barrier_eV": {"HSE06": "over 2.5", "DD-r²SCAN": "over 2.5", "HISS": 2.29, "r²SCAN": "over 2.5"}, "emitted_light_eV": {"HSE06": 3.41, "DD-r²SCAN": 3.67, "HISS": 3.55, "r²SCAN": 3.25}, "its_width_at_0_K_eV": {"HSE06": 0.54, "DD-r²SCAN": 0.55, "HISS": 0.55, "r²SCAN": 0.52}, "absorbed_light_that_frees_the_carrier_eV": {"HISS": 6.4}, "doubts_on_the_cross_section": "In HSE06 the capture releases over three times its relaxation energy, where one vibration gives far too little, and other routes usually take over.", "direct_multiphonon_cross_section_at_300_K_cm²": {"HSE06": "under 1e-24", "DD-r²SCAN": "under 1e-24", "HISS": "under 1e-24", "r²SCAN": "under 1e-24"}, "in_HSE06": {"coupling_eV_per_u½Å": 0.0095, "coupling_taken_at": "La_Hf–La_Hf(-1)", "Sommerfeld_factor_at_300_K": 0.009}}, "hole_capture": {"reaction": "La_Hf–La_Hf(-2) + h⁺ → La_Hf–La_Hf(-1)", "centre": "attractive", "energy_released_eV": {"HSE06": 0.98, "DD-r²SCAN": 1.49, "HISS": 1.53, "r²SCAN": 0.35}, "barrier_rests_on_an_extended_curve_in": "HSE06, DD-r²SCAN, HISS and r²SCAN", "barrier_on_the_curves_eV": {"HSE06": 0.0, "DD-r²SCAN": 0.02, "HISS": 0.01, "r²SCAN": 0.03}, "Marcus's_barrier_eV": {"HSE06": 0.01, "DD-r²SCAN": 0.01, "HISS": 0.0, "r²SCAN": 0.06}, "emitted_light_eV": {"HISS": 0.18}, "absorbed_light_that_frees_the_carrier_eV": {"HSE06": 2.31, "DD-r²SCAN": 2.91, "HISS": 3.02, "r²SCAN": 1.34}, "doubts_on_the_cross_section": "A value over 1.4e-14 cm² passes what s-wave scattering allows at 300 K, so it only shows that the capture is very fast.", "direct_multiphonon_cross_section_at_300_K_cm²": {"HSE06": 3.4e-13, "DD-r²SCAN": 2.4e-13, "HISS": 3.2e-13, "r²SCAN": 1.2e-13}, "its_range_among_the_hybrids_in_decades": 0.2, "in_HSE06": {"coupling_eV_per_u½Å": 0.015, "coupling_taken_at": "La_Hf–La_Hf(-1)", "Sommerfeld_factor_at_300_K": 30.0, "coefficient_at_300_K_cm³_per_s": 2.2e-06, "cross_section_cm²": {"150 K": 7.8e-13, "450 K": 2e-13}, "its_activation_energy_near_300_K_eV": -0.03}}, "agreement_between_methods": {"the_level_lies": {"in the gap's lower half": "HSE06, DD-r²SCAN, HISS and r²SCAN"}, "the_lower_barrier_on_the_curves_is": {"the hole's": "HSE06, DD-r²SCAN, HISS and r²SCAN"}, "the_electron's_capture_is": {"inverted": "HSE06, DD-r²SCAN, HISS and r²SCAN"}, "the_hole's_capture_is": {"not inverted": "HSE06 and r²SCAN", "inverted": "DD-r²SCAN and HISS"}, "range_of_λ_among_the_hybrids_as_percent_of_its_mean": 18}, "atoms_in_HSE06": {"orbital_that_takes_the_carrier": "By Löwdin's projections at x = 0.5 and one k-point, which can make like atoms differ, it has 61% on O12 (mostly p), 8% on O17 (mostly p) and 5% on O6 (mostly p), and 4% on the half of the atoms that is furthest from the defect.", "bonds_and_near_distances_that_change_most_Å_from_-1_to_-2": ["Hf1–O12 2.148 → 1.995", "Hf1–O16 2.137 → 2.265", "Hf2–O12 2.156 → 2.034", "O15–Hf2 2.134 → 2.255", "O12–La1 2.538 → 2.420", "Hf1–O18 2.110 → 2.182"], "columns": "atom | place at x = 0, in Å from the defect's middle | move to x = 1, in Å | moments at x = 0 and 1, in μB | Bader charges likewise", "nearest_atoms": ["La1 | 1.17 -1.31 0.14 | -0.04 0.04 0.05 | 0.02 0.00 | 2.19 2.17", "La2 | -1.17 1.31 -0.14 | 0.00 0.02 -0.02 | 0.00 0.00 | 2.18 2.17", "O1 | 3.09 -2.28 0.61 | 0.00 0.04 -0.04 | 0.01 0.00 | -1.35 -1.36", "O2 | -3.15 0.36 -0.53 | 0.00 -0.01 0.00 | 0.00 0.00 | -1.35 -1.36", "O3 | 2.21 0.57 -0.52 | 0.00 0.01 -0.01 | 0.01 0.00 | -1.34 -1.35", "O4 | -2.38 3.12 0.55 | 0.00 0.00 0.01 | 0.00 0.00 | -1.34 -1.35", "O5 | 0.25 -2.82 -1.33 | 0.00 0.00 0.01 | 0.00 0.00 | -1.39 -1.40", "O6 | -0.36 -0.14 1.55 | -0.12 0.02 -0.04 | 0.04 0.00 | -1.37 -1.39", "O7 | -0.02 -0.18 -1.62 | 0.00 0.01 -0.01 | 0.00 0.00 | -1.38 -1.39", "O8 | -1.99 2.12 -2.25 | 0.00 0.00 -0.02 | 0.00 0.00 | -1.35 -1.35", "O9 | 0.49 2.66 -1.29 | 0.01 0.01 -0.02 | 0.00 0.00 | -1.40 -1.40", "O10 | 0.03 2.58 1.57 | 0.03 -0.01 -0.01 | 0.00 0.00 | -1.40 -1.41", "O11 | -0.17 -2.86 1.47 | -0.02 -0.01 0.01 | 0.00 0.00 | -1.39 -1.39", "O12 | 2.03 -0.34 2.32 | -0.09 -0.11 0.00 | 0.75 0.00 | -0.85 -1.35", "Hf1 | 3.71 -1.67 2.47 | -0.14 0.08 0.00 | 0.01 0.00 | 2.73 2.74", "Hf2 | 0.54 1.08 2.97 | 0.09 -0.10 -0.05 | 0.00 0.00 | 2.75 2.75", "O13 | 2.31 -3.01 3.11 | 0.02 -0.09 0.00 | 0.03 0.00 | -1.36 -1.37", "O15 | -0.51 2.55 4.10 | 0.01 -0.01 -0.01 | 0.00 0.00 | -1.41 -1.41", "O16 | 5.27 -2.75 1.48 | -0.02 0.01 -0.02 | 0.00 0.00 | -1.39 -1.40", "O17 | 2.36 2.03 3.10 | -0.01 0.09 0.05 | 0.08 0.00 | -1.33 -1.36", "O18 | 4.68 -2.66 4.06 | -0.03 0.03 -0.01 | 0.00 0.00 | -1.41 -1.41"]}, "curves_in_HSE06": {"columns": "x | Q in u½Å | the cell's energy in eV above its own minimum, of La_Hf–La_Hf(-1) | of La_Hf–La_Hf(-2). Brackets mark a point that the curve leaves out, as one charge's electrons are changing their state there or before it, and a dash one that wasn't obtained.", "points": ["-1.63 | -5.61 | 2.607 | 6.799", "-1.21 | -4.16 | 1.406 | 4.848", "-0.80 | -2.75 | 0.607 | 3.270", "-0.40 | -1.38 | 0.150 | 2.017", "0.00 | 0.00 | 0.000 | 1.047", "0.25 | 0.86 | 0.055 | 0.596", "0.50 | 1.72 | 0.211 | 0.269", "0.75 | 2.59 | 0.439 | 0.068", "1.00 | 3.45 | (0.631) | 0.000", "1.36 | 4.69 | (0.814) | 0.146", "1.73 | 5.95 | (1.266) | 0.609", "2.09 | 7.21 | – | 1.410", "2.47 | 8.50 | – | 2.610"]}, "host_crystal": {"primitive_cell_Å": ["5.1136 0.0000 -0.0068", "0.0000 5.1816 0.0000", "-0.8647 0.0000 5.2237"], "supercell_matrix": [[-1, 2, -1], [1, 2, 1], [2, -1, -1]], "nearest_image_Å": 12.4, "means_over_directions_in_r²SCAN": {"optical_permittivity": 4.55, "static_permittivity": 17.6, "mean_longitudinal_optical_phonon_meV": 83}, "masses_of_one_band_and_valley_in_HSE06": {"electron": {"density_of_states": 1.6, "harmonic_mean": 1.3}, "hole": {"density_of_states": 3.1, "harmonic_mean": 2.7}}}, "notes_on_the_results": {"notes_with_values_in_HSE06_unless_they_name_another_method": ["La_Hf–La_Hf(-1) is never the lowest charge (a negative U), by at least 0.23 eV: 0 and -2 are equal at 1.21 eV from the valence band's edge.", "In the search for starts this pair at -2 lay above its separated parts at every Fermi level, so there it isn't bound, and would last only while they can't move."]}, "run_times": ["HSE06 relaxation and search for lower electronic states in our DFT code, 3 runs (144 atoms): 31 to 41 s each on one H100.", "HSE06 in our DFT code: both charges' relaxations, the points of both curves, and the searches for lower electronic states (144 atoms): 260 s on one H100.", "HSE06 relaxation of the perfect supercell, and band edges in the primitive cell, in our DFT code (144 atoms): 19 s on one H200.", "HSE06 electron–phonon couplings with the band edges in our DFT code (144 atoms): 185 s on one H100.", "DD-r²SCAN in our DFT code: both charges' relaxations, the points of both curves, and the searches for lower electronic states (144 atoms): 358 s on one H100.", "DD-r²SCAN relaxation of the perfect supercell, and band edges in the primitive cell, in our DFT code (144 atoms): 17 s on one H200.", "HISS in our DFT code: both charges' relaxations, the points of both curves, and the searches for lower electronic states (144 atoms): 327 s on one H100.", "HISS relaxation of the perfect supercell, and band edges in the primitive cell, in our DFT code (144 atoms): 49 s on one H200.", "r²SCAN in our DFT code: both charges' relaxations, the points of both curves, and the searches for lower electronic states (144 atoms): 1,058 s on 32 vCPUs (Intel Xeon 6975P-C).", "r²SCAN relaxation of the perfect supercell, and band edges in the primitive cell, in our DFT code (144 atoms): 20 s on 32 vCPUs (AMD EPYC)."]}